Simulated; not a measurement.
{"formula": "Y3PdTe2", "space_group": "C2/m", "property": "relaxed structure and formation energy", "method": {"name": "r²SCAN+rVV10", "program": "dft"}, "notes": ["A learned potential took the relaxation's first steps, and DFT finished it. No distortion of lower symmetry was looked for, except any that an order of spins or orbitals brings, so the crystal may be unstable against one.", "The values with spin–orbit coupling rest on a further run, with no atom moved. All the others leave it out.", "The hull is built from a list of measured and predicted phases of these elements, in the same method. Most of those were relaxed by a learned potential and then loosely by DFT, which in a few left the potential's cell as it was.", "In our tests the cohesive energies of 22 transition metals missed by 0.4 eV per atom on average, and a compound carries its elements' errors in proportion.", "The states at the Fermi level are averaged over about 0.1 eV.", "A label such as Y1 counts that element's sites, in the structure's order.", "Our list of phases has no other structure of this formula, so none was compared."], "structure": {"cell": {"a": 7.264, "b": 12.643, "c": 7.643, "beta": 108.78}, "sites": [["Y", "4i", 0.2852, 0, 0.7799], ["Y", "8j", 0.2448, 0.3217, 0.7732], ["Pd", "4g", 0, 0.3302, 0], ["Te", "2a", 0, 0, 0], ["Te", "2d", 0, 0.5, 0.5], ["Te", "4h", 0, 0.1569, 0.5]], "relaxed_in": "r²SCAN+rVV10", "before_relaxation": {"source": "a calculated one from the Alexandria database", "space_group": "C2/m", "cell": {"a": 7.317, "b": 12.729, "c": 7.684, "beta": 108.85}, "sites": [["Y", "4i", 0.2845, 0, 0.7791], ["Y", "8j", 0.2446, 0.3221, 0.7715], ["Pd", "4g", 0, 0.3302, 0], ["Te", "2a", 0, 0, 0], ["Te", "2d", 0, 0.5, 0.5], ["Te", "4h", 0, 0.1565, 0.5]]}}, "values": {"formation_energy_eV_per_atom": -1.31, "energy_above_hull_meV_per_atom": 44, "cohesive_energy_eV_per_atom": 5.06, "band_gap_eV": 0.0, "states_at_fermi_level_per_eV_per_atom": 0.56, "unenhanced_sommerfeld_coefficient_mJ_per_K2_per_mol_of_atoms": 1.31, "density_g_per_cm3": 6.28, "volume_Å3_per_atom": 27.69, "magnetic_order": "none", "formation_energy_with_spin_orbit_eV_per_atom": -1.304, "band_gap_with_spin_orbit_eV": 0.0, "states_at_fermi_level_with_spin_orbit_per_eV_per_atom": 0.56, "dimensions_of_bonding": 3, "is_polar": false, "nearest_neighbours_Å": {"Y–Pd": 2.84, "Y–Te": 3.03}, "neighbours": {"Y1": "2 Pd at 2.86 Å and 4 Te (1 at 3.03, 1 at 3.06 and 2 at 3.15 Å)", "Y2": "2 Pd at 2.84 and 2.86 Å and 4 Te at 3.07 to 3.22 Å", "Pd": "6 Y (2 at 2.84 and 4 at 2.86 Å) [octahedron, angles 83 to 95°]", "Te1": "6 Y (2 at 3.06 and 4 at 3.07 Å) [TeY₆ octahedron, angles 85 to 95°]", "Te2": "6 Y (2 at 3.03 and 4 at 3.20 Å) [TeY₆ octahedron, angles 81 to 99°]", "Te3": "6 Y (2 at 3.08, 2 at 3.15 and 2 at 3.22 Å) [TeY₆ octahedron, angles 80 to 102°]"}, "shortest_distances_of_other_pairs_Å": {"Y–Y": 3.78}, "lowest_mixture_of_other_formulas": [{"formula": "YTe", "space_group": "P6_3/mmc", "share_of_atoms": 0.667, "formation_energy_eV_per_atom": -1.578, "structure_is_by_analogy": true}, {"formula": "YPd", "space_group": "Cmcm", "share_of_atoms": 0.333, "formation_energy_eV_per_atom": -0.905, "structure_is_from": "the Materials Project"}], "energy_above_that_mixture_meV_per_atom": 44}, "notes_on_the_results": {"notes": ["Through its 4 Te, each Y shares edges with 5 Y, and corners with 10 Y (Y–Te–Y 80 to 180°). That count leaves out Pd.", "The formation energy is relative to hcp Y (ferromagnetic in r²SCAN+rVV10, unlike the real metal; the moments lower that metal by about 40 meV per Y atom), fcc Pd (ferromagnetic in r²SCAN+rVV10, unlike the real metal; the moments lower that metal by about 10 meV per Pd atom) and trigonal Te.", "The YTe in the mixture lies 35 meV per atom below a measured form, which is in space group Fm-3m (COD 9008769).", "No lower state came from starting with parallel or opposed spins."], "on_the_method": {"known_error": "On compounds with a large volume per atom in our tests, it missed measured formation enthalpies by 0.06 eV per atom and volumes by 1.7% on average. Its competing phases and elements may have used any of our builds. Put on one zero, their energies agreed within 0.13 meV per atom in nine of ten, but about one magnetic run in fifty ended in another state."}}, "run_times": {"relaxation_and_ground_state": ["The learned potential PET-MAD, first guess at the structure, which DFT may not use (12 atoms): 9 s on 4 vCPUs (AMD EPYC).", "r²SCAN+rVV10 single point (12 atoms, 3×3×3 k-mesh, spin-polarised): 29 s on 4 vCPUs (AMD EPYC).", "r²SCAN+rVV10 single point, 11 runs: from 6 s (12 atoms, 96 k-points, light settings) to 25 s (12 atoms, 96 k-points, spin-polarised, light settings) on 16 vCPUs (AMD EPYC), summing to 2.7 min.", "r²SCAN+rVV10 relaxation (12 atoms, 5×5×5 k-mesh, 5 steps): 17 s on 16 vCPUs (AMD EPYC).", "r²SCAN+rVV10 single point with band energies (12 atoms, 180 k-points, bands at 209 k-points): 17 s on 16 vCPUs (AMD EPYC).", "r²SCAN+rVV10 single point with density of states (12 atoms, 4×4×4 k-mesh, 8×8×8 k-mesh for the density of states): 15 s on 16 vCPUs (AMD EPYC).", "r²SCAN+rVV10+SOC single point with density of states (12 atoms, 4×4×4 k-mesh, 8×8×8 k-mesh for the density of states): 54 s on 16 vCPUs (AMD EPYC).", "Together these used 74 vCPU-minutes."]}}